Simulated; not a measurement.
{"formula": "Ti2Se3", "space_group": "R-3c", "property": "magnetic moments under pressure", "method": {"name": "r²SCAN, from cells of slightly less and more volume with the shape and atoms relaxed, at 0 K", "program": "dft", "known_error": "In our tests of r²SCAN on three strongly magnetic metals, the net moment's fall with pressure was within 12% of the measured one in two of them, but three times too small in YFe₂, and in 29 crystals whose d ln m/d ln V was 1 or more, another meta-GGA found no magnetic order in half, and typically differed by a factor of two in the rest."}, "notes": ["The remaining notes are on the crystal's structure and ground state.", "Without a U, r²SCAN can turn an insulating sulfide or selenide with moments into a metal, as r²SCAN did GaV₄S₈ in our tests, though most such metals had no gap in HSE06 either.", "r²SCAN can give a metal moments that are too large, or that the real one lacks, and can choose the wrong order."], "caution": "The crystal's structure or ground state is in some doubt; see the notes after the results.", "structure": {"cell": {"a": 6.331, "c": 18.106}, "sites": [["Ti", "12c", 0, 0, 0.1636], ["Se", "18e", 0.3305, 0, 0.25]], "relaxed_in": "r²SCAN", "starting_structure": "a calculated one from the Alexandria database"}, "values": {"log_moment_slope_with_log_volume": 0.4, "hydrostatic_bulk_modulus_GPa": 83.4}, "ground_state": {"method": "r²SCAN", "program": "dft", "energy_above_hull_meV_per_atom": 51, "magnetic_order": "ferromagnetic"}, "notes_on_the_results": {"notes": ["With 2% less and more volume (steps of 0.02 in ln V), and the shape and atoms relaxed, in the same magnetic order, the pressure changes by +1.74 and −1.60 GPa, which is a bulk modulus of 83.4 GPa. Each 1% of volume changes a by 0.37% and c by 0.25%.", "The integral of the spin density's size, which is 0.52 μB per atom, changes by −0.78% when squeezed and by +0.80% when stretched, so d ln m/d ln V is 0.40. The net moment doesn't change.", "The remaining notes are on the crystal's structure and ground state.", "The crystal lies 51 meV per atom above another structure of this formula, one from OQMD in space group P2_1/m.", "The Ti ions lie on a symmetry axis and, by a rough count from the net moment, may have their d level partly filled, and no run started from a Jahn–Teller distortion that alternates from ion to ion. So r²SCAN could have missed a gap that needs such a distortion, or an order of the orbitals or charges."]}, "run_times": {"this_property": ["r²SCAN relaxation in a fixed cell, 5 runs (10 atoms, 448 k-points, spin-polarised): from 11 s (2 steps) to 34 s (3 steps) on 16 vCPUs, summing to 2.1 min."]}}